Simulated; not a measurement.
{"formula": "KLaUS4", "space_group": "Imma", "property": "Bader charges", "method": {"name": "r²SCAN+rVV10, with Bader's analysis of the density", "program": "our DFT code", "known_error": "In our tests on over 100 crystals, our DFT code's and VASP's mean charges of an element differed by 0.01 e in the median, and by about 0.3 e at most, in perchlorates, where our DFT code's match a calculation with all the electrons."}, "notes": ["A Bader charge is not an oxidation state: in a salt it's usually smaller, and in an alloy it also counts how the atoms share the space.", "Our own script averages the atoms' charges, and gives any maximum of the density on a bond between two like atoms of a non-metal or metalloid to those atoms.", "The values leave out spin–orbit coupling.", "The remaining notes are on the crystal's structure and ground state.", "A partly filled 5f shell has several states in r²SCAN, and a calculation can end in one that is up to 0.1 eV per atom above the lowest, with another gap and another ranking of the magnetic orders.", "The ground state's moments on uranium are the spins alone, without the orbital moments that spin–orbit coupling brings. The real moments on uranium, and their order, may be quite different, or they may vanish.", "r²SCAN puts the filled 5f levels of uranium too high and the empty ones too low, so the real gap may be much wider than r²SCAN's.", "The ground state's two gaps alone don't show whether spin–orbit coupling has inverted the bands.", "With spin–orbit coupling a gap in r²SCAN+rVV10 is usually too narrow, unless the bands are inverted, so it needn't be nearer the real one than the gap without.", "r²SCAN+rVV10 can choose the wrong magnetic order, or give one to a crystal that really has none."], "values": {"mean_charges_e": {"K": 0.83, "La": 1.94, "U": 2.15, "S": -1.23}, "mean_basin_volumes_Å3": {"K": 22.7, "La": 22.2, "U": 20.4, "S": 36.8}}, "structure": {"cell": {"a": 8.386, "b": 8.705, "c": 12.036}, "sites": [["K", "4e", 0, 0.25, 0.6288], ["La", "4a", 0, 0, 0], ["U", "4c", 0.25, 0.25, 0.25], ["S", "8h", 0, 0.0459, 0.2396], ["S", "8i", 0.2232, 0.25, 0.0269]], "relaxed_in": "r²SCAN+rVV10", "starting_structure": "a calculated one from the Alexandria database"}, "ground_state": {"method": "r²SCAN+rVV10", "program": "our DFT code", "energy_above_hull_meV_per_atom": 121, "magnetic_order": "antiferromagnetic"}, "notes_on_the_results": {"notes": ["The basins leave out 3% of the cell, where the density is under 0.001 electrons per bohr³."]}, "run_times": {"this_property": ["Our DFT code, r²SCAN+rVV10 single point with Bader charges (28 atoms, 64 k-points, spin-polarised): 4.2 min on 16 vCPUs (Intel Xeon)."]}}